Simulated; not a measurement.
{"series": "Selective deposition: each inhibitor on amorphous Si₃N₄ with 4.3 NH₂ and 4.3 NH per nm²", "what_changes": "the inhibitor", "about": "These values are gathered from the members' own records, and the series may have further members that aren't given here. A pair of members is compared in the methods that have both. The methods disagree on it if two put it in opposite orders, each by more than any stated margin, and it's otherwise too close to tell if one is within that margin. Signs are counted likewise. A percentage is null where the mean size is within the margin. Agreement between methods doesn't show that they're right.", "quantities": [{"quantity": "the whole molecule's adsorption energy, in eV", "methods_and_checks": ["Plane-wave PAW DFT on slabs in the DFT code. Learned potentials proposed the structures, r²SCAN+rVV10 converged them, and any other method is a single point on those. Energies have no zero-point terms. The fastest of the searched reactions is taken for each member, by transition-state theory at 250 °C and 10 Pa, so its sort can change along the series. No rate can exceed the gas's collisions with a site. A star marks what is bound to the surface, and an amorphous face is one small patch, whose sites may not be typical. A product can fall back until its by-product leaves, or until a further step uses it up, which is assumed to take a second. An H atom that splits off an arriving molecule on a metal is assumed not to return. This method's transition states missed our check against measurements: r²SCAN+rVV10 put 18 of 19, mostly of small molecules on silicon and metals, lower against the gas than experiments do, and was off by 0.38 eV on average (76% of their mean size, or 3.7 decades in a rate at 250 °C), and rev-vdW-DF2 by 0.30 eV (59%). A second check judged r²SCAN+rVV10's mean errors by pass marks that we fixed beforehand. Its measurements are mostly of small molecules, and its desorptions mostly of weakly bound ones, near 200 K. The 55 free-energy barriers to desorption from metals were 22% off, mostly too high, which passes, but is no better than guessing one value for all (rev-vdW-DF2 was 30% off, mostly too low, and misses). Without Au and Ag r²SCAN+rVV10's error is 32%, which would miss. The 31 on bare oxides and graphite were 18% off, which passes (rev-vdW-DF2 was 29% off, and misses). The 20 prefactors of desorption were 1.5 decades off, mostly too high, which only just passes, but is no better than guessing one value for all. The 16 free-energy barriers to a first reaction on metals were 26% off, mostly too low, which misses (rev-vdW-DF2 was 26% off, mostly too low, and misses). The 14 free-energy barriers to a layer's decomposition on metals were 51% off, mostly too high, which misses, and is no better than guessing one value for all (rev-vdW-DF2 was 50% off, and misses). The worst was four times too high, in a perfect layer that left its fragments no free site, and 3 more layers gave no value. The 10 chances that a precursor reacts at a collision were 4.2 decades off, too high in 8, which misses, and is no better than guessing one value for all (rev-vdW-DF2 was 4.0 decades off, too high in 8, and misses). About half of those references are our estimates from the dose that saturates a face, whereas the calculation is for its best site. The 12 chances that H₂ or CH₄ reacts at a collision with a metal were 1.6 decades off, too high in 12, which passes (rev-vdW-DF2 was 1.0 decades off, too high in 10, and passes). The 43 full layers' densities were 27% off, which misses. On metals the outcome was right for 42 of 43 molecules that react on heating, and 18 of 27 that leave whole, which misses. Another 5 of its slowest cases hadn't ended. No rate was checked for a precursor of Mo, Ru or Hf, on a native oxide, or for any precursor on a layer. These are calculated steps on ideal slabs, and no forecast of whether or where a film grows, even where the methods agree. A rule that we built on such steps called 22 of 50 published cases of selective deposition rightly (44%), where always saying “no selectivity” gets 25."], "members": [{"member": "APTES [(3-aminopropyl)triethoxysilane]", "note": "The bound molecule comes within 2.4 Å of its periodic image, so its energy includes that contact.", "r²SCAN+rVV10": -1.37, "optB88-vdW": -1.55, "HSE06-D3(BJ)": -1.45, "ωB97M-V": -1.42}, {"member": "AcOH [acetic acid]", "r²SCAN+rVV10": -1.02, "rev-vdW-DF2": -0.93, "optB88-vdW": -1.04, "HSE06-D3(BJ)": -1.05, "ωB97M-V": -0.95}, {"member": "BuCCH [1-hexyne]", "r²SCAN+rVV10": -0.79, "rev-vdW-DF2": -0.71, "optB88-vdW": -0.87, "HSE06-D3(BJ)": -0.87, "ωB97M-V": -0.83}, {"member": "BuCHCH₂ [1-hexene]", "r²SCAN+rVV10": -0.65, "rev-vdW-DF2": -0.61, "optB88-vdW": -0.8, "HSE06-D3(BJ)": -0.79, "ωB97M-V": -0.72}, {"member": "BuNH₂ [butylamine]", "r²SCAN+rVV10": -0.91, "rev-vdW-DF2": -0.82, "optB88-vdW": -0.95, "HSE06-D3(BJ)": -0.92, "ωB97M-V": -0.92}, {"member": "BuSH [butanethiol]", "r²SCAN+rVV10": -0.77, "rev-vdW-DF2": -0.71, "optB88-vdW": -0.87, "HSE06-D3(BJ)": -0.88, "ωB97M-V": -0.77}, {"member": "CF₃COOH [trifluoroacetic acid]", "r²SCAN+rVV10": -0.96, "rev-vdW-DF2": -0.85, "optB88-vdW": -0.99, "HSE06-D3(BJ)": -0.92, "ωB97M-V": -0.92}, {"member": "CF₃C₂H₄SH [3,3,3-trifluoropropanethiol]", "r²SCAN+rVV10": -0.79, "rev-vdW-DF2": -0.72, "optB88-vdW": -0.88, "HSE06-D3(BJ)": -0.86, "ωB97M-V": -0.78}, {"member": "C₆H₆ [benzene]", "r²SCAN+rVV10": -0.53, "rev-vdW-DF2": -0.46, "optB88-vdW": -0.6, "HSE06-D3(BJ)": -0.63, "ωB97M-V": -0.59}, {"member": "EtI [iodoethane]", "r²SCAN+rVV10": -0.6, "rev-vdW-DF2": -0.52, "optB88-vdW": -0.65, "HSE06-D3(BJ)": -0.71, "ωB97M-V": -0.62}, {"member": "EtOH [ethanol]", "r²SCAN+rVV10": -0.88, "rev-vdW-DF2": -0.81, "optB88-vdW": -0.9, "HSE06-D3(BJ)": -0.88, "ωB97M-V": -0.84}, {"member": "EtSH [ethanethiol]", "r²SCAN+rVV10": -0.67, "rev-vdW-DF2": -0.62, "optB88-vdW": -0.74, "HSE06-D3(BJ)": -0.76, "ωB97M-V": -0.64}, {"member": "Et₂S [diethyl sulfide]", "r²SCAN+rVV10": -0.66, "rev-vdW-DF2": -0.59, "optB88-vdW": -0.77, "HSE06-D3(BJ)": -0.75, "ωB97M-V": -0.71}, {"member": "Et₂S₂ [diethyl disulfide]", "r²SCAN+rVV10": -0.73, "rev-vdW-DF2": -0.66, "optB88-vdW": -0.87, "HSE06-D3(BJ)": -0.89, "ωB97M-V": -0.79}, {"member": "FC₆H₄NH₂ [4-fluoroaniline]", "r²SCAN+rVV10": -0.89, "rev-vdW-DF2": -0.84, "optB88-vdW": -1.01, "HSE06-D3(BJ)": -0.99, "ωB97M-V": -0.91}, {"member": "HBpin [pinacolborane]", "r²SCAN+rVV10": -0.94, "rev-vdW-DF2": -0.85, "optB88-vdW": -1.0, "HSE06-D3(BJ)": -1.01, "ωB97M-V": -0.99}, {"member": "HCOOH [formic acid]", "r²SCAN+rVV10": -1.02, "rev-vdW-DF2": -0.95, "optB88-vdW": -1.01, "HSE06-D3(BJ)": -1.04, "ωB97M-V": -0.91}, {"member": "Hacac [acetylacetone (enol)]", "r²SCAN+rVV10": -0.72, "rev-vdW-DF2": -0.67, "optB88-vdW": -0.85, "HSE06-D3(BJ)": -0.76, "ωB97M-V": -0.76}, {"member": "HexSH [hexanethiol]", "r²SCAN+rVV10": -0.86, "rev-vdW-DF2": -0.8, "optB88-vdW": -1.03, "HSE06-D3(BJ)": -1.02, "ωB97M-V": -0.9}, {"member": "Hhfac [hexafluoroacetylacetone (enol)]", "r²SCAN+rVV10": -0.87, "rev-vdW-DF2": -0.73, "optB88-vdW": -0.96, "HSE06-D3(BJ)": -0.75, "ωB97M-V": -0.87}, {"member": "IMe [1,3-dimethylimidazol-2-ylidene]", "r²SCAN+rVV10": -0.96, "rev-vdW-DF2": -0.89, "HSE06-D3(BJ)": -1.02, "ωB97M-V": -1.01}, {"member": "IiPr [1,3-diisopropylimidazol-2-ylidene]", "note": "Its cell is the wider one.", "rev-vdW-DF2": -1.04, "optB88-vdW": -1.28, "HSE06-D3(BJ)": -1.21, "ωB97M-V": -1.16}, {"member": "MeSH [methanethiol]", "r²SCAN+rVV10": -0.61, "rev-vdW-DF2": -0.58, "optB88-vdW": -0.67, "HSE06-D3(BJ)": -0.7, "ωB97M-V": -0.57}, {"member": "MeSO₃H [methanesulfonic acid]", "note": "One of its paths starts from a minimum at about -1.6 eV in r²SCAN+rVV10, which lies below the bound molecule but wasn't counted as whole. A molecule that settles there is held more firmly, and may face higher barriers, than is given.", "r²SCAN+rVV10": -1.1, "rev-vdW-DF2": -1.0, "HSE06-D3(BJ)": -1.17, "ωB97M-V": -1.03}, {"member": "NMe₃ [trimethylamine]", "r²SCAN+rVV10": -0.56, "rev-vdW-DF2": -0.52, "optB88-vdW": -0.65, "HSE06-D3(BJ)": -0.62, "ωB97M-V": -0.6}, {"member": "OctPO₃H₂ [octylphosphonic acid]", "note": "Its cell is the wider one.", "rev-vdW-DF2": -1.73, "optB88-vdW": -2.02, "HSE06-D3(BJ)": -2.05, "ωB97M-V": -1.81}, {"member": "OctSH [1-octanethiol]", "note": "Its cell is the wider one.", "r²SCAN+rVV10": -1.03, "rev-vdW-DF2": -0.96, "optB88-vdW": -1.23, "HSE06-D3(BJ)": -1.2, "ωB97M-V": -1.08}, {"member": "PhCOOH [benzoic acid]", "r²SCAN+rVV10": -1.18, "optB88-vdW": -1.27, "HSE06-D3(BJ)": -1.24, "ωB97M-V": -1.13}, {"member": "PhNMe₂ [N,N-dimethylaniline]", "r²SCAN+rVV10": -0.8, "rev-vdW-DF2": -0.71, "optB88-vdW": -0.93, "HSE06-D3(BJ)": -0.9, "ωB97M-V": -0.9}, {"member": "PhSH [benzenethiol]", "r²SCAN+rVV10": -0.82, "rev-vdW-DF2": -0.75, "optB88-vdW": -0.91, "HSE06-D3(BJ)": -0.97, "ωB97M-V": -0.85}, {"member": "Si(nBu)(OH)₃ [butyltrihydroxysilane]", "r²SCAN+rVV10": -1.44, "rev-vdW-DF2": -1.32, "optB88-vdW": -1.54, "HSE06-D3(BJ)": -1.54, "ωB97M-V": -1.42}, {"member": "Si(nPr)(OMe)₃ [trimethoxy(propyl)silane]", "r²SCAN+rVV10": -0.92, "rev-vdW-DF2": -0.81, "optB88-vdW": -1.1, "HSE06-D3(BJ)": -0.98, "ωB97M-V": -1.02}, {"member": "Si(nPr)Cl₃ [trichloro(propyl)silane]", "r²SCAN+rVV10": -0.68, "rev-vdW-DF2": -0.61, "optB88-vdW": -0.82, "HSE06-D3(BJ)": -0.84, "ωB97M-V": -0.75}, {"member": "SiH₃(nBu) [butylsilane]", "r²SCAN+rVV10": -0.66, "rev-vdW-DF2": -0.6, "optB88-vdW": -0.81, "HSE06-D3(BJ)": -0.81, "ωB97M-V": -0.77}, {"member": "SiMe(NMe₂)₃ [tris(dimethylamino)(methyl)silane]", "r²SCAN+rVV10": -0.81, "rev-vdW-DF2": -0.7, "optB88-vdW": -0.95, "HSE06-D3(BJ)": -0.88, "ωB97M-V": -0.88}, {"member": "SiMe₂(C₂H₄CF₃)(NMe₂) [(dimethylamino)dimethyl(3,3,3-trifluoropropyl)silane]", "r²SCAN+rVV10": -0.9, "rev-vdW-DF2": -0.76, "optB88-vdW": -1.06, "HSE06-D3(BJ)": -0.9, "ωB97M-V": -0.96}, {"member": "SiMe₂(NMe₂)₂ [bis(dimethylamino)dimethylsilane]", "r²SCAN+rVV10": -0.75, "rev-vdW-DF2": -0.66, "optB88-vdW": -0.92, "HSE06-D3(BJ)": -0.81, "ωB97M-V": -0.87}, {"member": "SiMe₂(nBu)(NMe₂) [butyl(dimethylamino)dimethylsilane]", "note": "Its cell is the wider one.", "r²SCAN+rVV10": -0.87, "rev-vdW-DF2": -0.75, "optB88-vdW": -1.04, "HSE06-D3(BJ)": -0.92, "ωB97M-V": -0.97}, {"member": "SiMe₂(nOct)(NMe₂) [(dimethylamino)dimethyl(octyl)silane]", "note": "Its cell is the wider one.", "r²SCAN+rVV10": -1.1, "rev-vdW-DF2": -0.96, "optB88-vdW": -1.34, "HSE06-D3(BJ)": -1.24, "ωB97M-V": -1.22}, {"member": "SiMe₂(tBu)(NMe₂) [(tert-butyl)(dimethylamino)dimethylsilane]", "r²SCAN+rVV10": -0.72, "rev-vdW-DF2": -0.63, "optB88-vdW": -0.86, "HSE06-D3(BJ)": -0.77, "ωB97M-V": -0.8}, {"member": "SiMe₂Cl₂ [dichlorodimethylsilane]", "r²SCAN+rVV10": -0.58, "rev-vdW-DF2": -0.52, "optB88-vdW": -0.68, "HSE06-D3(BJ)": -0.78, "ωB97M-V": -0.69}, {"member": "SiMe₃(NEt₂) [(diethylamino)trimethylsilane]", "r²SCAN+rVV10": -0.8, "rev-vdW-DF2": -0.72, "optB88-vdW": -0.99, "HSE06-D3(BJ)": -0.87, "ωB97M-V": -0.92}, {"member": "SiMe₃(NHSiMe₃) [hexamethyldisilazane]", "r²SCAN+rVV10": -0.81, "rev-vdW-DF2": -0.74, "optB88-vdW": -1.0, "HSE06-D3(BJ)": -0.97, "ωB97M-V": -0.9}, {"member": "SiMe₃(NMe₂) [(dimethylamino)trimethylsilane]", "r²SCAN+rVV10": -0.71, "rev-vdW-DF2": -0.63, "optB88-vdW": -0.85, "HSE06-D3(BJ)": -0.76, "ωB97M-V": -0.79}, {"member": "SiMe₃(OMe) [methoxytrimethylsilane]", "r²SCAN+rVV10": -0.72, "rev-vdW-DF2": -0.63, "optB88-vdW": -0.84, "HSE06-D3(BJ)": -0.78, "ωB97M-V": -0.8}, {"member": "SiMe₃Cl [chlorotrimethylsilane]", "r²SCAN+rVV10": -0.55, "rev-vdW-DF2": -0.52, "optB88-vdW": -0.67, "HSE06-D3(BJ)": -0.66, "ωB97M-V": -0.61}, {"member": "SiPh(OMe)₃ [trimethoxy(phenyl)silane]", "r²SCAN+rVV10": -0.99, "rev-vdW-DF2": -0.9, "optB88-vdW": -1.19, "HSE06-D3(BJ)": -1.11}, {"member": "aniline", "r²SCAN+rVV10": -0.89, "rev-vdW-DF2": -0.82, "optB88-vdW": -0.97, "HSE06-D3(BJ)": -0.98, "ωB97M-V": -0.91}, {"member": "benzaldehyde", "r²SCAN+rVV10": -0.83, "rev-vdW-DF2": -0.73, "optB88-vdW": -0.89, "HSE06-D3(BJ)": -0.89, "ωB97M-V": -0.85}, {"member": "benzotriazole", "rev-vdW-DF2": -1.03, "optB88-vdW": -1.2, "HSE06-D3(BJ)": -1.16, "ωB97M-V": -1.14}, {"member": "butanal", "r²SCAN+rVV10": -0.71, "rev-vdW-DF2": -0.63, "optB88-vdW": -0.8, "HSE06-D3(BJ)": -0.74, "ωB97M-V": -0.75}, {"member": "ethanedithiol [1,2-ethanedithiol]", "r²SCAN+rVV10": -0.8, "rev-vdW-DF2": -0.74, "optB88-vdW": -0.89, "HSE06-D3(BJ)": -0.92, "ωB97M-V": -0.82}, {"member": "hexyne [3-hexyne]", "r²SCAN+rVV10": -0.74, "rev-vdW-DF2": -0.69, "optB88-vdW": -0.89, "HSE06-D3(BJ)": -0.83, "ωB97M-V": -0.82}, {"member": "iPrOH [isopropanol]", "r²SCAN+rVV10": -0.91, "rev-vdW-DF2": -0.84, "optB88-vdW": -0.95, "HSE06-D3(BJ)": -0.92, "ωB97M-V": -0.89}, {"member": "nPrCOOH [butanoic acid]", "r²SCAN+rVV10": -1.13, "rev-vdW-DF2": -1.03, "optB88-vdW": -1.18, "HSE06-D3(BJ)": -1.19, "ωB97M-V": -1.08}, {"member": "phenol", "r²SCAN+rVV10": -1.11, "rev-vdW-DF2": -1.01, "optB88-vdW": -1.17, "HSE06-D3(BJ)": -1.19}, {"member": "pyridine", "r²SCAN+rVV10": -0.68, "rev-vdW-DF2": -0.63, "optB88-vdW": -0.75, "HSE06-D3(BJ)": -0.72, "ωB97M-V": -0.72}, {"member": "pyrrole", "r²SCAN+rVV10": -0.79, "rev-vdW-DF2": -0.72, "optB88-vdW": -0.82, "HSE06-D3(BJ)": -0.86, "ωB97M-V": -0.8}, {"member": "tBuCOOH [pivalic acid]", "r²SCAN+rVV10": -1.08, "rev-vdW-DF2": -0.99, "optB88-vdW": -1.14, "ωB97M-V": -1.02}, {"member": "thiophene", "r²SCAN+rVV10": -0.55, "rev-vdW-DF2": -0.49, "optB88-vdW": -0.62, "HSE06-D3(BJ)": -0.67, "ωB97M-V": -0.61}, {"member": "toluidine [p-toluidine]", "r²SCAN+rVV10": -0.91, "rev-vdW-DF2": -0.83, "optB88-vdW": -0.99, "HSE06-D3(BJ)": -1.0, "ωB97M-V": -0.95}, {"member": "triazole [1,2,4-triazole]", "rev-vdW-DF2": -1.03, "optB88-vdW": -1.14, "HSE06-D3(BJ)": -1.12, "ωB97M-V": -1.11}]}, {"quantity": "the energy of the fastest reaction's top, from the reactants, in eV", "methods_and_checks": ["Plane-wave PAW DFT on slabs in the DFT code. Learned potentials proposed the structures, r²SCAN+rVV10 converged them, and any other method is a single point on those. Energies have no zero-point terms. The fastest of the searched reactions is taken for each member, by transition-state theory at 250 °C and 10 Pa, so its sort can change along the series. No rate can exceed the gas's collisions with a site. A star marks what is bound to the surface, and an amorphous face is one small patch, whose sites may not be typical. A product can fall back until its by-product leaves, or until a further step uses it up, which is assumed to take a second. An H atom that splits off an arriving molecule on a metal is assumed not to return. This method's transition states missed our check against measurements: r²SCAN+rVV10 put 18 of 19, mostly of small molecules on silicon and metals, lower against the gas than experiments do, and was off by 0.38 eV on average (76% of their mean size, or 3.7 decades in a rate at 250 °C), and rev-vdW-DF2 by 0.30 eV (59%). A second check judged r²SCAN+rVV10's mean errors by pass marks that we fixed beforehand. Its measurements are mostly of small molecules, and its desorptions mostly of weakly bound ones, near 200 K. The 55 free-energy barriers to desorption from metals were 22% off, mostly too high, which passes, but is no better than guessing one value for all (rev-vdW-DF2 was 30% off, mostly too low, and misses). Without Au and Ag r²SCAN+rVV10's error is 32%, which would miss. The 31 on bare oxides and graphite were 18% off, which passes (rev-vdW-DF2 was 29% off, and misses). The 20 prefactors of desorption were 1.5 decades off, mostly too high, which only just passes, but is no better than guessing one value for all. The 16 free-energy barriers to a first reaction on metals were 26% off, mostly too low, which misses (rev-vdW-DF2 was 26% off, mostly too low, and misses). The 14 free-energy barriers to a layer's decomposition on metals were 51% off, mostly too high, which misses, and is no better than guessing one value for all (rev-vdW-DF2 was 50% off, and misses). The worst was four times too high, in a perfect layer that left its fragments no free site, and 3 more layers gave no value. The 10 chances that a precursor reacts at a collision were 4.2 decades off, too high in 8, which misses, and is no better than guessing one value for all (rev-vdW-DF2 was 4.0 decades off, too high in 8, and misses). About half of those references are our estimates from the dose that saturates a face, whereas the calculation is for its best site. The 12 chances that H₂ or CH₄ reacts at a collision with a metal were 1.6 decades off, too high in 12, which passes (rev-vdW-DF2 was 1.0 decades off, too high in 10, and passes). The 43 full layers' densities were 27% off, which misses. On metals the outcome was right for 42 of 43 molecules that react on heating, and 18 of 27 that leave whole, which misses. Another 5 of its slowest cases hadn't ended. No rate was checked for a precursor of Mo, Ru or Hf, on a native oxide, or for any precursor on a layer. These are calculated steps on ideal slabs, and no forecast of whether or where a film grows, even where the methods agree. A rule that we built on such steps called 22 of 50 published cases of selective deposition rightly (44%), where always saying “no selectivity” gets 25."], "members": [{"member": "APTES [(3-aminopropyl)triethoxysilane]", "note": "APTES → SiC₉H₂₃NO₃*, with new covalent bonds, with further changes of bonds. Bonds other than its own changed too, and the energies include that. Another reaction is quicker, but mostly turns back (APTES → C₉H₂₂NO₃Si* + H*, by N–H scission, opening one of the face's Si–N bonds). The bound molecule comes within 2.4 Å of its periodic image, so its energy includes that contact.", "r²SCAN+rVV10": 0.12, "rev-vdW-DF2": 0.22, "optB88-vdW": -0.02, "HSE06-D3(BJ)": 0.09, "ωB97M-V": 0.09}, {"member": "AcOH [acetic acid]", "note": "NH₂* + AcOH → OAc* + NH₃. Its top has no imaginary vibration among the atoms that were moved, so it's very flat, or needs more of the face to move. Another reaction is quicker, but mostly turns back (AcOH → OAc* + H*, by O–H scission, opening one of the face's Si–N bonds).", "r²SCAN+rVV10": -0.25, "optB88-vdW": -0.26, "HSE06-D3(BJ)": -0.19, "ωB97M-V": -0.16}, {"member": "BuCCH [1-hexyne]", "note": "BuCCH → C₆H₉* + H*, by C–H scission, opening one of the face's Si–N bonds.", "r²SCAN+rVV10": 0.82, "rev-vdW-DF2": 0.85, "optB88-vdW": 0.74, "HSE06-D3(BJ)": 0.67, "ωB97M-V": 0.79}, {"member": "BuCHCH₂ [1-hexene]", "note": "N–H* + BuCHCH₂ → N–(BuCHCH₂·H)*.", "r²SCAN+rVV10": 1.39, "rev-vdW-DF2": 1.36, "optB88-vdW": 1.26, "HSE06-D3(BJ)": 1.48, "ωB97M-V": 1.7}, {"member": "BuNH₂ [butylamine]", "note": "BuNH₂ → C₄H₁₁N*, with new covalent bonds, with further changes of bonds. Bonds other than its own changed too, and the energies include that.", "r²SCAN+rVV10": 0.08, "rev-vdW-DF2": 0.15, "optB88-vdW": 0.05, "HSE06-D3(BJ)": 0.1, "ωB97M-V": 0.11}, {"member": "BuSH [butanethiol]", "note": "NH₂* + BuSH → SBu* + NH₃. Another reaction is quicker, but mostly turns back (BuSH → SBu* + H*, by S–H scission, opening one of the face's Si–N bonds).", "r²SCAN+rVV10": 0.28, "rev-vdW-DF2": 0.25, "optB88-vdW": 0.14, "HSE06-D3(BJ)": 0.14, "ωB97M-V": 0.3}, {"member": "CF₃COOH [trifluoroacetic acid]", "note": "NH₂* + CF₃COOH → O₂CCF₃* + NH₃. Another reaction is quicker, but mostly turns back (CF₃COOH → C₂O₂F₃* + H*).", "r²SCAN+rVV10": -0.36, "rev-vdW-DF2": -0.29, "optB88-vdW": -0.45, "HSE06-D3(BJ)": -0.28, "ωB97M-V": -0.39}, {"member": "CF₃C₂H₄SH [3,3,3-trifluoropropanethiol]", "note": "NH₂* + CF₃C₂H₄SH → C₃H₄F₃S* + NH₃. Another reaction is quicker, but mostly turns back (CF₃C₂H₄SH → C₃H₄F₃S* + H*, by S–H scission, opening one of the face's Si–N bonds).", "r²SCAN+rVV10": 0.15, "rev-vdW-DF2": 0.14, "optB88-vdW": 0.03, "HSE06-D3(BJ)": 0.06, "ωB97M-V": 0.17}, {"member": "EtI [iodoethane]", "note": "N–H* + EtI → N–C₂H₅* + HI.", "r²SCAN+rVV10": 0.63, "rev-vdW-DF2": 0.65, "optB88-vdW": 0.52, "HSE06-D3(BJ)": 0.67, "ωB97M-V": 0.85}, {"member": "EtOH [ethanol]", "note": "EtOH → OEt* + H*, by O–H scission, opening one of the face's Si–N bonds.", "r²SCAN+rVV10": 0.41, "rev-vdW-DF2": 0.42, "optB88-vdW": 0.36, "HSE06-D3(BJ)": 0.49, "ωB97M-V": 0.51}, {"member": "EtSH [ethanethiol]", "note": "NH₂* + EtSH → SEt* + NH₃. Another reaction is quicker, but mostly turns back (EtSH → SEt* + H*, by S–H scission, opening one of the face's Si–N bonds).", "r²SCAN+rVV10": 0.43, "rev-vdW-DF2": 0.39, "optB88-vdW": 0.33, "HSE06-D3(BJ)": 0.31, "ωB97M-V": 0.48}, {"member": "FC₆H₄NH₂ [4-fluoroaniline]", "note": "FC₆H₄NH₂ → C₆H₅FN* + H*, by N–H scission, opening one of the face's Si–N bonds. Another proposed path, which might be lower, came to nothing in DFT.", "r²SCAN+rVV10": 0.67, "rev-vdW-DF2": 0.69, "optB88-vdW": 0.59, "HSE06-D3(BJ)": 0.59, "ωB97M-V": 0.77}, {"member": "HBpin [pinacolborane]", "note": "N–H* + HBpin → N–B(pin)* + H₂.", "r²SCAN+rVV10": 0.06, "rev-vdW-DF2": 0.17, "optB88-vdW": 0.04, "HSE06-D3(BJ)": 0.02, "ωB97M-V": 0.25}, {"member": "HCOOH [formic acid]", "note": "NH₂* + HCOOH → O₂CH* + NH₃. Another reaction is quicker, but mostly turns back (HCOOH → O₂CH* + H*, by O–H scission, opening one of the face's Si–N bonds).", "r²SCAN+rVV10": -0.11, "rev-vdW-DF2": -0.06, "optB88-vdW": -0.16, "HSE06-D3(BJ)": -0.04, "ωB97M-V": -0.05}, {"member": "Hacac [acetylacetone (enol)]", "note": "NH₂* + Hacac → acac* + NH₃. Its top is the highest structure on the lowest way through all that DFT's search calculated, and may be no true saddle. Another reaction is quicker, but mostly turns back (Hacac → acac* + H*, by O–H scission, opening one of the face's Si–N bonds).", "r²SCAN+rVV10": 0.28, "rev-vdW-DF2": 0.41, "optB88-vdW": 0.19, "HSE06-D3(BJ)": 0.3, "ωB97M-V": 0.15}, {"member": "HexSH [hexanethiol]", "note": "NH₂* + HexSH → C₆H₁₃S* + NH₃. Another reaction is quicker, but mostly turns back (HexSH → C₆H₁₃S* + H*, by S–H scission, opening one of the face's Si–N bonds).", "r²SCAN+rVV10": 0.12, "rev-vdW-DF2": 0.12, "optB88-vdW": -0.05, "HSE06-D3(BJ)": -0.04, "ωB97M-V": 0.11}, {"member": "Hhfac [hexafluoroacetylacetone (enol)]", "note": "Hhfac → C₅HO₂F₆* + H*. A path with no barrier was found."}, {"member": "IMe [1,3-dimethylimidazol-2-ylidene]", "note": "N–H* + IMe → N* and (IMe·H)*.", "r²SCAN+rVV10": -0.5, "rev-vdW-DF2": -0.48, "optB88-vdW": -0.61, "HSE06-D3(BJ)": -0.54, "ωB97M-V": -0.38}, {"member": "IiPr [1,3-diisopropylimidazol-2-ylidene]", "note": "N–H* + IiPr → N* and (IiPr·H)*. Its cell is the wider one.", "r²SCAN+rVV10": -0.63, "rev-vdW-DF2": -0.56, "optB88-vdW": -0.8, "HSE06-D3(BJ)": -0.68, "ωB97M-V": -0.57}, {"member": "MeSH [methanethiol]", "note": "NH₂* + MeSH → SMe* + NH₃. Another reaction is quicker, but mostly turns back (MeSH → SMe* + H*, by S–H scission, opening one of the face's Si–N bonds).", "r²SCAN+rVV10": 0.5, "rev-vdW-DF2": 0.45, "optB88-vdW": 0.42, "HSE06-D3(BJ)": 0.39, "ωB97M-V": 0.56}, {"member": "MeSO₃H [methanesulfonic acid]", "note": "NH₂* + MeSO₃H → O₃SMe* + NH₃. One of its paths starts from a minimum at about -1.6 eV in r²SCAN+rVV10, which lies below the bound molecule but wasn't counted as whole. A molecule that settles there is held more firmly, and may face higher barriers, than is given.", "r²SCAN+rVV10": -0.61, "rev-vdW-DF2": -0.52, "optB88-vdW": -0.65, "HSE06-D3(BJ)": -0.64, "ωB97M-V": -0.65}, {"member": "NMe₃ [trimethylamine]", "note": "NMe₃ → C₃H₉N*, with new covalent bonds, with further changes of bonds. Bonds other than its own changed too, and the energies include that.", "r²SCAN+rVV10": 0.66, "rev-vdW-DF2": 0.73, "optB88-vdW": 0.59, "HSE06-D3(BJ)": 0.71, "ωB97M-V": 0.64}, {"member": "OctPO₃H₂ [octylphosphonic acid]", "note": "NH₂* + OctPO₃H₂ → C₈H₁₈O₃P* + NH₃. Bonds other than its own changed too, and the energies include that. Its cell is the wider one.", "r²SCAN+rVV10": -1.26, "rev-vdW-DF2": -1.13, "optB88-vdW": -1.43, "HSE06-D3(BJ)": -1.33, "ωB97M-V": -1.29}, {"member": "OctSH [1-octanethiol]", "note": "NH₂* + OctSH → C₈H₁₇S* + NH₃. Another reaction is quicker, but mostly turns back (OctSH → C₈H₁₇S* + H*, by S–H scission, opening one of the face's Si–N bonds). Its cell is the wider one.", "r²SCAN+rVV10": 0.06, "rev-vdW-DF2": 0.06, "optB88-vdW": -0.15, "HSE06-D3(BJ)": -0.11, "ωB97M-V": 0.05}, {"member": "PhCOOH [benzoic acid]", "note": "NH₂* + PhCOOH → C₇H₅O₂* + NH₃. Another reaction is quicker, but mostly turns back (PhCOOH → C₇H₅O₂* + H*).", "r²SCAN+rVV10": -0.27, "optB88-vdW": -0.41, "HSE06-D3(BJ)": -0.29, "ωB97M-V": -0.31}, {"member": "PhSH [benzenethiol]", "note": "NH₂* + PhSH → SPh* + NH₃. Another proposed path, which might be lower, came to nothing in DFT. Another reaction is quicker, but mostly turns back (PhSH → SPh* + H*, by S–H scission, opening one of the face's Si–N bonds).", "r²SCAN+rVV10": 0.15, "optB88-vdW": 0.04, "HSE06-D3(BJ)": 0.01, "ωB97M-V": 0.14}, {"member": "Si(nBu)(OH)₃ [butyltrihydroxysilane]", "note": "Si(nBu)(OH)₃ → C₄H₁₁O₃Si* + H*, by O–H scission, opening one of the face's Si–N bonds.", "r²SCAN+rVV10": -0.41, "rev-vdW-DF2": -0.37, "optB88-vdW": -0.55, "HSE06-D3(BJ)": -0.51, "ωB97M-V": -0.35}, {"member": "Si(nPr)(OMe)₃ [trimethoxy(propyl)silane]", "note": "N–H* + Si(nPr)(OMe)₃ → N–Si(nPr)(OMe)₂* + MeOH.", "r²SCAN+rVV10": 0.45, "rev-vdW-DF2": 0.47, "optB88-vdW": 0.24, "HSE06-D3(BJ)": 0.4, "ωB97M-V": 0.47}, {"member": "Si(nPr)Cl₃ [trichloro(propyl)silane]", "note": "N–H* + Si(nPr)Cl₃ → N–Si(nPr)Cl₂* + HCl.", "r²SCAN+rVV10": -0.15, "rev-vdW-DF2": -0.11, "optB88-vdW": -0.28, "HSE06-D3(BJ)": -0.35, "ωB97M-V": -0.25}, {"member": "SiH₃(nBu) [butylsilane]", "note": "N–H* + SiH₃(nBu) → N–SiH₂(nBu)* + H₂.", "r²SCAN+rVV10": 0.88, "rev-vdW-DF2": 0.93, "optB88-vdW": 0.8, "HSE06-D3(BJ)": 0.74, "ωB97M-V": 0.95}, {"member": "SiMe(NMe₂)₃ [tris(dimethylamino)(methyl)silane]", "note": "N–H* + SiMe(NMe₂)₃ → N–SiMe(NMe₂)₂* + HNMe₂.", "r²SCAN+rVV10": 0.75, "rev-vdW-DF2": 0.78, "optB88-vdW": 0.56, "HSE06-D3(BJ)": 0.68, "ωB97M-V": 0.7}, {"member": "SiMe₂(C₂H₄CF₃)(NMe₂) [(dimethylamino)dimethyl(3,3,3-trifluoropropyl)silane]", "note": "N–H* + SiMe₂(C₂H₄CF₃)(NMe₂) → N–SiMe₂(C₂H₄CF₃)* + HNMe₂.", "r²SCAN+rVV10": 0.49, "rev-vdW-DF2": 0.55, "optB88-vdW": 0.3, "HSE06-D3(BJ)": 0.46, "ωB97M-V": 0.44}, {"member": "SiMe₂(NMe₂)₂ [bis(dimethylamino)dimethylsilane]", "note": "N–H* + SiMe₂(NMe₂)₂ → N–SiMe₂(NMe₂)* + HNMe₂.", "r²SCAN+rVV10": 0.68, "rev-vdW-DF2": 0.72, "optB88-vdW": 0.5, "HSE06-D3(BJ)": 0.61, "ωB97M-V": 0.62}, {"member": "SiMe₂(nBu)(NMe₂) [butyl(dimethylamino)dimethylsilane]", "note": "N–H* + SiMe₂(nBu)(NMe₂) → N–SiMe₂(nBu)* + HNMe₂. Its cell is the wider one.", "r²SCAN+rVV10": 0.52, "rev-vdW-DF2": 0.54, "optB88-vdW": 0.29, "HSE06-D3(BJ)": 0.41, "ωB97M-V": 0.45}, {"member": "SiMe₂(nOct)(NMe₂) [(dimethylamino)dimethyl(octyl)silane]", "note": "N–H* + SiMe₂(nOct)(NMe₂) → N–SiMe₂(nOct)* + HNMe₂. Its cell is the wider one.", "r²SCAN+rVV10": 0.42, "rev-vdW-DF2": 0.47, "optB88-vdW": 0.11, "HSE06-D3(BJ)": 0.32, "ωB97M-V": 0.34}, {"member": "SiMe₂(tBu)(NMe₂) [(tert-butyl)(dimethylamino)dimethylsilane]", "note": "N–H* + SiMe₂(tBu)(NMe₂) → N–SiMe₂(tBu)* + HNMe₂.", "r²SCAN+rVV10": 0.87, "rev-vdW-DF2": 0.9, "optB88-vdW": 0.71, "HSE06-D3(BJ)": 0.8, "ωB97M-V": 0.83}, {"member": "SiMe₂Cl₂ [dichlorodimethylsilane]", "note": "N–H* + SiMe₂Cl₂ → N–SiMe₂Cl* + HCl. Bonds other than its own changed too, and the energies include that. The bound molecule, or a like form of it, lies on its path, past a saddle at +0.03 eV in r²SCAN+rVV10. That saddle counts in the rate from the gas and in desorption, though another way in might be lower. The top that is given is the highest after it, and its vibrations are estimated. At its path's end the HCl has given its proton to another atom, so its desorption energy includes its forming again.", "r²SCAN+rVV10": -0.16, "rev-vdW-DF2": -0.12, "optB88-vdW": -0.28, "HSE06-D3(BJ)": -0.32}, {"member": "SiMe₃(NEt₂) [(diethylamino)trimethylsilane]", "note": "N–H* + SiMe₃(NEt₂) → N–SiMe₃* + HNEt₂.", "r²SCAN+rVV10": 0.68, "rev-vdW-DF2": 0.71, "optB88-vdW": 0.49, "HSE06-D3(BJ)": 0.59, "ωB97M-V": 0.63}, {"member": "SiMe₃(NHSiMe₃) [hexamethyldisilazane]", "note": "N–H* + SiMe₃(NHSiMe₃) → N–SiMe₃* + SiMe₃(NH₂).", "r²SCAN+rVV10": 0.94, "rev-vdW-DF2": 0.92, "optB88-vdW": 0.73, "HSE06-D3(BJ)": 0.76, "ωB97M-V": 0.98}, {"member": "SiMe₃(NMe₂) [(dimethylamino)trimethylsilane]", "note": "N–H* + SiMe₃(NMe₂) → N–SiMe₃* + HNMe₂.", "r²SCAN+rVV10": 0.67, "rev-vdW-DF2": 0.69, "optB88-vdW": 0.52, "HSE06-D3(BJ)": 0.61, "ωB97M-V": 0.66}, {"member": "SiMe₃(OMe) [methoxytrimethylsilane]", "note": "N–H* + SiMe₃(OMe) → N–SiMe₃* + MeOH. A stretch of its way has no located saddle, and a higher one may lie there. ", "r²SCAN+rVV10": 0.7, "rev-vdW-DF2": 0.66, "optB88-vdW": 0.52, "HSE06-D3(BJ)": 0.55, "ωB97M-V": 0.72}, {"member": "SiMe₃Cl [chlorotrimethylsilane]", "note": "N–H* + SiMe₃Cl → N–SiMe₃* + HCl. At its path's end the HCl has given its proton to another atom, so its desorption energy includes its forming again.", "r²SCAN+rVV10": 0.37, "rev-vdW-DF2": 0.4, "optB88-vdW": 0.25, "HSE06-D3(BJ)": 0.25, "ωB97M-V": 0.45}, {"member": "SiPh(OMe)₃ [trimethoxy(phenyl)silane]", "note": "N–H* + SiPh(OMe)₃ → N–SiPh(OMe)₂* + MeOH.", "r²SCAN+rVV10": 0.33, "rev-vdW-DF2": 0.4, "optB88-vdW": 0.19, "HSE06-D3(BJ)": 0.22, "ωB97M-V": 0.36}, {"member": "aniline", "note": "aniline → NHPh* + H*, by N–H scission, opening one of the face's Si–N bonds.", "r²SCAN+rVV10": 0.69, "rev-vdW-DF2": 0.71, "optB88-vdW": 0.62, "HSE06-D3(BJ)": 0.61, "ωB97M-V": 0.8}, {"member": "benzaldehyde", "note": "benzaldehyde → C₇H₆O*, with new covalent bonds.", "r²SCAN+rVV10": 0.33, "rev-vdW-DF2": 0.38, "optB88-vdW": 0.34, "HSE06-D3(BJ)": 0.32, "ωB97M-V": 0.36}, {"member": "benzotriazole", "note": "NH₂* + benzotriazole → C₆H₄N₃* + NH₃. Its saddle is very loose, or another motion's. Another reaction is quicker, but mostly turns back (benzotriazole → C₆H₄N₃* + H*, by N–H scission, opening one of the face's Si–N bonds).", "r²SCAN+rVV10": 0.09, "rev-vdW-DF2": 0.1, "optB88-vdW": -0.04, "HSE06-D3(BJ)": 0.09, "ωB97M-V": 0.08}, {"member": "butanal", "note": "butanal → C₄H₈O*, with new covalent bonds.", "r²SCAN+rVV10": 0.08, "rev-vdW-DF2": 0.12, "optB88-vdW": 0.09, "HSE06-D3(BJ)": 0.05, "ωB97M-V": 0.14}, {"member": "ethanedithiol [1,2-ethanedithiol]", "note": "NH₂* + ethanedithiol → C₂H₅S₂* + NH₃. One of its bonds parts where no saddle was located, so its saddle is that of another stage. Another reaction is quicker, but mostly turns back (ethanedithiol → C₂H₅S₂* + H*, by S–H scission, opening one of the face's Si–N bonds).", "r²SCAN+rVV10": 0.12, "rev-vdW-DF2": 0.09, "optB88-vdW": 0.02, "HSE06-D3(BJ)": -0.01, "ωB97M-V": 0.2}, {"member": "hexyne [3-hexyne]", "note": "N–H* + hexyne → N–(hexyne·H)*.", "r²SCAN+rVV10": 1.15, "rev-vdW-DF2": 1.1, "optB88-vdW": 0.99, "HSE06-D3(BJ)": 1.15, "ωB97M-V": 1.34}, {"member": "iPrOH [isopropanol]", "note": "iPrOH → OiPr* + H*, by O–H scission, opening one of the face's Si–N bonds.", "r²SCAN+rVV10": 0.41, "rev-vdW-DF2": 0.42, "optB88-vdW": 0.33, "HSE06-D3(BJ)": 0.48, "ωB97M-V": 0.49}, {"member": "nPrCOOH [butanoic acid]", "note": "NH₂* + nPrCOOH → C₄H₇O₂* + NH₃. Another reaction is quicker, but mostly turns back (nPrCOOH → C₄H₇O₂* + H*, by O–H scission, opening one of the face's Si–N bonds).", "r²SCAN+rVV10": -0.23, "optB88-vdW": -0.3, "HSE06-D3(BJ)": -0.19}, {"member": "phenol", "note": "phenol → OPh* + H*, by O–H scission, opening one of the face's Si–N bonds.", "r²SCAN+rVV10": 0.1, "rev-vdW-DF2": 0.12, "optB88-vdW": 0.02, "HSE06-D3(BJ)": 0.07, "ωB97M-V": 0.18}, {"member": "pyrrole", "note": "pyrrole → NC₄H₄* + H*, by N–H scission, opening one of the face's Si–N bonds. Its top is the highest structure on the lowest way through all that DFT's search calculated, and may be no true saddle. Its top has no imaginary vibration among the atoms that were moved, so it's very flat, or needs more of the face to move. Where a top has no imaginary vibration, its softest one is taken as the reaction's.", "r²SCAN+rVV10": 0.35, "rev-vdW-DF2": 0.42, "optB88-vdW": 0.34, "HSE06-D3(BJ)": 0.3, "ωB97M-V": 0.31}, {"member": "tBuCOOH [pivalic acid]", "note": "NH₂* + tBuCOOH → O₂CtBu* + NH₃. Another reaction is quicker, but mostly turns back (tBuCOOH → O₂CtBu* + H*, by O–H scission, opening one of the face's Si–N bonds).", "r²SCAN+rVV10": -0.27, "rev-vdW-DF2": -0.22, "optB88-vdW": -0.4, "HSE06-D3(BJ)": -0.25, "ωB97M-V": -0.29}, {"member": "toluidine [p-toluidine]", "note": "toluidine → C₇H₈N* + H*, by N–H scission, opening one of the face's Si–N bonds.", "r²SCAN+rVV10": 0.62, "rev-vdW-DF2": 0.65, "optB88-vdW": 0.56, "HSE06-D3(BJ)": 0.57, "ωB97M-V": 0.66}, {"member": "triazole [1,2,4-triazole]", "note": "NH₂* + triazole → C₂H₂N₃* + NH₃. Another proposed path, which might be lower, came to nothing in DFT. Another reaction is quicker, but mostly turns back (triazole → C₂H₂N₃* + H*, by N–H scission, opening one of the face's Si–N bonds).", "r²SCAN+rVV10": 0.33, "rev-vdW-DF2": 0.3, "HSE06-D3(BJ)": 0.32, "ωB97M-V": 0.31}]}, {"quantity": "the fastest reaction's barrier from the bound molecule, in eV"}, {"quantity": "the fastest reaction's effective free-energy barrier G at 250 °C and 10 Pa, in eV, such that its rate for a site is (kT/h) exp(−G/kT)"}]}